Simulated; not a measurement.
{"formula": "SrAg5Al2", "space_group": "Immm", "property": "optical response and colour of a metal", "method": {"name": "r²SCAN", "program": "dft", "known_error": "In our tests on 21 metals, its reflectance near 633 nm missed the measured one by 4 percentage points in the median, but by 19 to 28 in copper, TiN and AuAl₂, and in an earlier test by 38 in VN."}, "notes": ["The spectrum is that of independent particles, without local fields or spin–orbit coupling. The free electrons' damping isn't calculated, but taken as 0.1 eV. The transitions between bands are smeared by 0.1 eV, and their lifetimes, which would smooth peaks and dips, are left out.", "A reflectance is a flat surface's at normal incidence, and the colour is that of its mirror reflection in daylight. They and ε are means over polarisations. The film is free-standing and has that mean ε, and the sunlight is AM1.5G. The sphere is far smaller than the wavelength, and a value for a range is a mean over photon energy.", "r²SCAN puts the filled d bands of Ag too high, so any transitions from them begin too low, in a true metal by some tenths of an eV.", "The lowest plasmon is taken as the first energy at which ε₁ rises through zero with an ε₂ under 2, or under 5 if that zero is sharp. The strongest peak of energy loss can lie far higher."], "values": {"unscreened_plasma_energy_of_free_electrons_eV": 5.75, "least_unscreened_plasma_energy_over_polarisations_eV": 4.54, "polarisation_of_plasmon_and_onset": "along a", "lowest_plasmon_eV": 7.97, "interband_onset_eV": null, "reflectance_percent": {"450 nm": 71, "550 nm": 81, "633 nm": 84, "650 nm": 83}, "permittivity_at_633_nm": {"ε1": -18, "ε2": 9.2}, "interband_ε2": {"0.5 eV": 76, "0.75 eV": 49, "1 eV": 40, "1.25 eV": 26, "1.5 eV": 18, "2 eV": 7.8, "3 eV": 3.5, "5 eV": 4.8}, "plasmonic_quality_−ε1/ε2_at_633_nm": 2.0, "colour_CIELAB": {"L*": 92, "a*": -1, "b*": 8, "C*": 8}, "sunlight_absorbed_by_an_opaque_piece_percent": 22, "daylight_through_a_10_nm_film_percent": 41, "width_of_hyperbolic_range_eV": 0.0, "absorption_of_a_small_sphere_in_water_um2_per_um3": {"400 to 700 nm": 34, "700 to 1350 nm": 2.8}, "mean_interband_ε2_from_800_to_2500_nm": 38}, "structure": {"cell": {"a": 4.141, "b": 7.495, "c": 10.606}, "sites": [["Sr", "2a", 0, 0, 0], ["Ag", "2d", 0.5, 0, 0.5], ["Ag", "8l", 0, 0.19, 0.3544], ["Al", "4j", 0.5, 0, 0.2533]], "relaxed_in": "r²SCAN", "starting_structure": "a calculated one from the Alexandria database"}, "ground_state": {"method": "r²SCAN", "program": "dft", "energy_above_hull_meV_per_atom": 96, "magnetic_order": "none"}, "notes_on_the_results": {"notes": ["The free electrons' plasma energy is 5.75 eV (6.4 along a, 6.2 along b and 4.5 along c). The plasmon is given for light polarised along a, where the crystal conducts best. With the transitions between bands, the lowest plasmon lies at 7.97 eV, where that polarisation's ε₁ rises through zero and ε₂, with the free electrons' part, is 1.7. By axis, the lowest plasmons are: 7.97 eV along a, 7.88 eV along b and none under 8 eV (a zero at 3.79 eV is too damped) along c.", "Up to 8 eV, the mean ε₂ of the transitions between bands has a local peak of 5.1 at 4.3 eV. For light polarised along a, the ε₂ of the transitions between bands is already over 1 at 0.3 eV, the lowest energy that is looked at, so no onset is given. A clear window, in which it stays under 1 just above the plasmon, is looked for only where the plasmon lies under 5 eV.", "At 633 nm, by axis, ε is −18 + 7.5i along a, −17 + 4.6i along b and −19 + 15i along c. Depending on the polarisation, it reflects 85% along a, 89% along b and 77% along c, a contrast of 12 points.", "Between 0.5 and 5 eV, a small sphere of it in water absorbs with its most prominent peak at 3.27 eV, where its cross-section for each volume is 99 μm² per μm³ and ε is −3.4 + 2.7i for the polarisation that absorbs most. The sphere's plasmon needs ε₁ near −3.5 and a small ε₂.", "From 3.80 eV to 4.20 eV, ε₁ is negative for one polarisation and positive for another, and that is the widest of several such stretches. But to count as hyperbolic it has to be larger in size than ε₂ in both, and no such range is 0.05 eV wide. Within that stretch it comes nearest at 3.92 eV, where ε is −0.79 + 4.2i along a, −0.58 + 4.6i along b and 0.24 + 5.2i along c."]}, "run_times": {"this_property": ["r²SCAN single point with independent-particle optics (8 atoms, 384 k-points, 96-point k-mesh for the optics, 111 bands, k·p interpolation between the k-points): 86 s on 4 vCPUs (Intel Xeon)."]}}